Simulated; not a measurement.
{"formula": "La2Y3Sn2", "space_group": "C2/m", "property": "plasma frequency and Fermi velocity", "method": {"name": "r²SCAN", "program": "The DFT code and BoltzTraP2 26.3.1", "known_error": "In our tests on 28 metals, its plasma frequencies missed the measured ones by 13% in the median and were mostly too high, most of all in the magnets Fe and FeSn, at 1.7 and 2.6 times the measured."}, "notes": ["BoltzTraP2 interpolated the bands from 427 irreducible k-points. The sums over the Fermi surface are at 300 K, without spin–orbit coupling. The plasma frequency is Drude's, unscreened. All electrons are taken to have one mean free path λ, which isn't calculated. Correlations that make electrons heavier are left out.", "These are the figures of the magnetic order that is given, and can change much with that order.", "The remaining notes are on the crystal's structure and ground state.", "r²SCAN can give a metal moments that are too large, or that the real one lacks, and can choose the wrong order."], "structure": {"cell": {"a": 12.574, "b": 4.48, "c": 8.966, "beta": 112.98}, "sites": [["La", "4i", 0.3532, 0, 0.197], ["Y", "2a", 0, 0, 0], ["Y", "4i", 0.1241, 0, 0.4428], ["Sn", "4i", 0.3402, 0, 0.785]], "relaxed_in": "r²SCAN", "starting_structure": "a calculated one from the Alexandria database"}, "values": {"plasma_frequency_eV": 1.27, "rms_fermi_velocity_1e5_m_per_s": 2.0, "resistivity_times_mean_free_path_1e-16_ohm_m2": 66.6, "lowest_plasma_frequency_eV": 0.37, "highest_plasma_frequency_eV": 1.85, "resistivity_times_mean_free_path_along_best_axis_1e-16_ohm_m2": 33.2, "resistivity_times_mean_free_path_along_worst_axis_1e-16_ohm_m2": 521}, "ground_state": {"method": "r²SCAN", "program": "dft", "energy_above_hull_meV_per_atom": 45, "magnetic_order": "antiferromagnetic"}, "notes_on_the_results": {"notes": ["The plasma frequency is 1.85 eV along b, 1.15 at 20° from the normal to the ab plane and 0.37 at 7° from [10−1], with a root mean square of 1.27. On their own k-mesh, these sums have 0.52 states per eV and atom at the Fermi level.", "The resistivity times λ is 33.2 × 10⁻¹⁶ Ω m² along b, 76.7 at 21° from the normal to the ab plane and 521 at 6° from [10−1], with a harmonic mean of 66.6."]}, "run_times": {"this_property": ["r²SCAN single point with band energies, 5 runs (14 atoms, 225 k-points, spin-polarised): from 51 s (bands at 59 k-points) to 5.3 min (bands at 320 k-points) on 16 vCPUs (Intel Xeon), summing to 13 min.", "BoltzTraP2, band interpolation and Boltzmann transport, 3 runs (14 atoms, 16 bands): from 5 s (59 irreducible k-points) to 5 s (427 irreducible k-points) on 4 vCPUs (AMD EPYC), summing to 15 s.", "Together these used 3.6 vCPU-hours."]}}